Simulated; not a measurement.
{"property": "migration barrier of a dopant or an impurity", "host": "Cu", "host_structure": "fcc", "guest": "O", "defect": "interstitial O", "definition": "The highest point of the lowest path that was found on which the guest can travel without end in at least one direction, counted from the defect's lowest form (a form is a relaxed local minimum). As for diffusion in equilibrium, the path needn't pass through that form, though a guest that starts there has to get out of it first. The guest may take a host atom's site while that atom stays beside it (within 3.3 Å for the lowest form, unless the path has a lower one, and about 4.7 Å on the way). It leaves out the energy to form the defect, and any trapping at others.", "method": "Plane-wave PAW DFT in our DFT code, on the host's r²SCAN lattice, with the supercell fixed and all atoms free. Forms were relaxed from many starts and joined by climbing-image elastic bands, in r²SCAN at 420 eV, in 108 sites with 2×2×2 k-points. In all it took 12 relaxations and 11 bands in r²SCAN. r²SCAN's barrier is from single points on the deciding structures, at 520 eV with 4×4×4 k-points. It has no spin polarisation. There is no zero-point, thermal, spin–orbit or added dispersion term.", "known_errors": "r²SCAN missed 13 measured barriers of H, C, N and O in elemental metals by 0.18 eV on average (at worst 0.60 too high). No compound was checked. The search can miss a lower form or path. A second one, with other random starts and twice the effort, moved 3 of 97 barriers by over 0.1 eV. VASP, on the same structures, came within 0.02 eV of 18 r²SCAN barriers of closed-shell defects in hosts with a gap, on average, and 0.11 at worst.", "migration_barrier_eV": {"r2SCAN": 0.59}, "r2SCAN_barrier_is_for_travel": "in all three dimensions", "directions": {"about": "These are r²SCAN's as relaxed, and those by extent count from form A. Directions and planes are in the conventional cell, and stand for their equivalents, which together may span more dimensions than one path does. All but the lowest had a lighter search, and so are upper bounds.", "r2SCAN_barriers_by_extent_of_travel_eV": {"in all three dimensions": 0.62}}, "path": {"about": "Structures and energies here are r²SCAN's as relaxed, before the final single points, and energies count from form A. A letter stands for all of a form's copies by symmetry, and a hop may be taken either way. Up to five of the lowest forms are listed, with those on the path. Other atoms than those named may lie well off their sites.", "forms": {"A": {"r2SCAN_energy_eV": 0.0, "is": "O between the sites. Nearest to the guest are 6 Cu at 1.96 to 1.97 Å."}, "B": {"r2SCAN_energy_eV": 0.51, "is": "O between the sites. Nearest to the guest are 4 Cu at 1.85 Å."}}, "hops": [{"hop": 1, "between": ["A", "B"], "largest_moves": "O by 1.5 Å", "r2SCAN_energies_along_it_eV": [0.0, 0.29, 0.62, 0.55, 0.51], "is_the_highest": true}], "a_sequence_of_hops_that_repeats": [1, 1], "at_the_highest_saddle": "Nearest to the guest are 3 Cu at 1.84 Å and 1 Cu at 2.08 Å."}, "r2SCAN_as_relaxed_by_sites_in_the_supercell_eV": {"108": 0.62}, "structures": {"about": "The cells are the host's r²SCAN ones. The atoms are those within 4.5 Å of the guest, in Å from it, as r²SCAN relaxed them. The saddle needn't lie beside the lowest form.", "space_group": "Fm-3m (225)", "conventional_cell_ang": [[3.577, 0.0, 0.0], [0.0, 3.577, 0.0], [0.0, 0.0, 3.577]], "supercell_ang": [[0.0, 0.0, 10.73], [10.73, 0.0, 0.0], [0.0, 10.73, 0.0]], "lowest_form": ["O 0.00 0.00 0.00", "Cu 0.00 1.96 0.00", "Cu 1.96 -0.01 0.00", "Cu 0.00 -0.01 -1.97", "Cu 0.00 -0.01 1.97", "Cu -1.97 -0.01 0.00", "Cu 0.00 -1.97 0.00", "Cu 1.81 1.81 -1.81", "Cu 1.81 1.81 1.81", "Cu -1.82 1.81 -1.81", "Cu -1.82 1.81 1.81", "Cu 1.81 -1.82 -1.81", "Cu 1.81 -1.82 1.81", "Cu -1.81 -1.82 -1.81", "Cu -1.81 -1.82 1.81", "Cu 1.81 3.60 0.00", "Cu 0.00 3.60 -1.82", "Cu 3.60 1.81 0.00", "Cu 0.00 1.81 -3.60", "Cu 3.60 -0.01 -1.81", "Cu 0.00 3.60 1.82", "Cu 1.81 -0.01 -3.60", "Cu -1.82 3.60 0.00", "Cu 0.00 1.81 3.61", "Cu 3.60 -0.01 1.82", "Cu -3.61 1.81 0.00", "Cu -1.82 -0.01 -3.60", "Cu 1.81 -0.01 3.61", "Cu -3.61 -0.01 -1.81", "Cu 3.60 -1.82 0.00", "Cu 0.00 -1.82 -3.60", "Cu -1.82 -0.01 3.61", "Cu 1.81 -3.61 0.00", "Cu 0.00 -3.61 -1.81", "Cu -3.61 -0.01 1.82", "Cu 0.00 -1.82 3.61", "Cu -3.61 -1.82 0.00", "Cu 0.00 -3.61 1.82", "Cu -1.82 -3.61 0.00"], "highest_saddle": ["O 0.00 0.00 0.00", "Cu 1.54 -0.72 0.72", "Cu -0.72 1.54 0.72", "Cu -0.72 -0.72 -1.54", "Cu 1.20 1.20 -1.20", "Cu -2.39 -0.56 0.56", "Cu -0.56 -0.56 2.39", "Cu -0.56 -2.39 0.56", "Cu -2.40 1.25 -1.25", "Cu 1.25 1.25 2.40", "Cu 1.25 -2.40 -1.25", "Cu -0.59 1.24 -3.05", "Cu -0.59 3.05 -1.24", "Cu 1.24 -0.59 -3.05", "Cu 3.05 1.24 0.59", "Cu 1.24 3.05 0.59", "Cu 3.05 -0.59 -1.24", "Cu -2.41 1.24 2.41", "Cu -2.41 -2.41 -1.24", "Cu 1.24 -2.41 2.41", "Cu -2.44 3.10 0.58", "Cu -0.58 3.10 2.44", "Cu -2.44 -0.58 -3.10", "Cu 3.10 -0.58 2.44", "Cu 3.10 -2.44 0.58", "Cu -0.58 -2.44 -3.10", "Cu -2.34 -2.34 2.34", "Cu -4.14 1.24 0.57", "Cu -4.14 -0.57 -1.24", "Cu -0.57 1.24 4.14", "Cu 1.24 -0.57 4.14", "Cu 1.24 -4.14 0.57", "Cu -0.57 -4.14 -1.24", "Cu 3.00 2.99 -1.21", "Cu 1.21 2.99 -3.00", "Cu 3.00 1.21 -2.99"]}, "warnings_in_any_run_including_those_set_aside": {"cutoff_below_recommended": "The cutoff of 420 eV is below the recommended 500 eV.", "neb_end_point": "The last end point is at least 0.510 eV higher than another geometry on the same side of the energy maximum, so the barrier from this end point is underestimated."}, "run_times": ["a stretch of the search, which is many r²SCAN relaxations and elastic bands, in our DFT code, 3 runs (109 atoms): 1,375 to 6,344 s each on 16 vCPUs (AMD EPYC).", "r²SCAN single point, at the higher cutoff and on the finer mesh, in our DFT code, 2 runs (109 atoms): 361 to 362 s each on 16 vCPUs (AMD EPYC)."]}